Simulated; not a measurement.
{"formula": "Zr3Ir6Si5", "space_group": "Pmmn", "property": "plasma frequency and Fermi velocity", "method": {"name": "r²SCAN", "program": "The DFT code and BoltzTraP2 26.3.1", "known_error": "In our tests on 28 metals, its plasma frequencies missed the measured ones by 13% in the median and were mostly too high, most of all in the magnets Fe and FeSn, at 1.7 and 2.6 times the measured."}, "notes": ["BoltzTraP2 interpolated the bands from 600 irreducible k-points. The sums over the Fermi surface are at 300 K, without spin–orbit coupling. The plasma frequency is Drude's, unscreened. All electrons are taken to have one mean free path λ, which isn't calculated. Correlations that make electrons heavier are left out."], "structure": {"origin_choice": 2, "cell": {"a": 3.957, "b": 12.053, "c": 9.217}, "sites": [["Zr", "2a", 0.25, 0.25, 0.242], ["Zr", "4e", 0.25, 0.5868, 0.2536], ["Ir", "2b", 0.25, 0.75, 0.0318], ["Ir", "2b", 0.25, 0.75, 0.5156], ["Ir", "4e", 0.25, 0.0833, 0.4941], ["Ir", "4e", 0.25, 0.5501, 0.9035], ["Si", "2a", 0.25, 0.25, 0.6368], ["Si", "4e", 0.25, 0.1352, 0.9756], ["Si", "4e", 0.25, 0.5801, 0.654]], "relaxed_in": "r²SCAN", "starting_structure": "a calculated one from the Alexandria database"}, "values": {"plasma_frequency_eV": 1.9, "rms_fermi_velocity_1e5_m_per_s": 2.23, "resistivity_times_mean_free_path_1e-16_ohm_m2": 34.4, "lowest_plasma_frequency_eV": 1.81, "highest_plasma_frequency_eV": 2.04, "resistivity_times_mean_free_path_along_best_axis_1e-16_ohm_m2": 32.8, "resistivity_times_mean_free_path_along_worst_axis_1e-16_ohm_m2": 36.5}, "ground_state": {"method": "r²SCAN", "program": "dft", "energy_above_hull_meV_per_atom": 42, "magnetic_order": "none"}, "notes_on_the_results": {"notes": ["The plasma frequency is 2.04 eV along a, 1.83 along b and 1.81 along c, with a root mean square of 1.90. On their own k-mesh, these sums have 0.44 states per eV and atom at the Fermi level.", "The resistivity times λ is 32.8 × 10⁻¹⁶ Ω m² along a, 34.1 along b and 36.5 along c, with a harmonic mean of 34.4."]}, "run_times": {"this_property": ["r²SCAN single point with band energies, 7 runs (28 atoms, 120 k-points): from 38 s (bands at 40 k-points) to 2.8 min (bands at 600 k-points) on 16 vCPUs (Intel Xeon), summing to 11 min.", "BoltzTraP2, band interpolation and Boltzmann transport, 4 runs (28 atoms): from 3 s (12 bands, 240 irreducible k-points) to 4 s (12 bands, 600 irreducible k-points) on 4 vCPUs (AMD EPYC), summing to 15 s.", "Together these used 2.8 vCPU-hours."]}}